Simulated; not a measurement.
{"formula": "Rb2Cr2GeSe6", "space_group": "C2/m", "property": "relaxed structure and formation energy", "method": {"name": "r²SCAN+rVV10", "program": "dft"}, "notes": ["A learned potential took the relaxation's first steps, and DFT finished it. No distortion of lower symmetry was looked for, except any that an order of spins or orbitals brings, so the crystal may be unstable against one.", "The hull is built from a list of measured and predicted phases of these elements, in the same method. Most of those were relaxed by a learned potential and then loosely by DFT, which in a few left the potential's cell as it was.", "In our tests the cohesive energies of 22 transition metals missed by 0.4 eV per atom on average, and a compound carries its elements' errors in proportion.", "A label such as Se1 counts that element's sites, in the structure's order.", "Our list of phases has no other structure of this formula, so none was compared.", "Its gap is called direct or indirect in the zone of the magnetic cell, which is twice as large as the crystal's primitive cell and folds its bands.", "Without a U, the gap in r²SCAN+rVV10 of a compound with moments on an open d shell can be several times too narrow.", "r²SCAN+rVV10 can choose the wrong magnetic order, or give one to a crystal that really has none."], "caution": "Some of these results are doubtful; see the notes after them.", "structure": {"cell": {"a": 6.408, "b": 11.185, "c": 8.296, "beta": 105.34}, "sites": [["Rb", "4g", 0, 0.1666, 0], ["Cr", "4h", 0, 0.3321, 0.5], ["Ge", "2c", 0, 0, 0.5], ["Se", "4i", 0.279, 0, 0.3278], ["Se", "8j", 0.2277, 0.1662, 0.6738]], "relaxed_in": "r²SCAN+rVV10", "before_relaxation": {"source": "a calculated one from the Alexandria database", "space_group": "C2/m", "cell": {"a": 6.502, "b": 11.344, "c": 8.388, "beta": 105.16}, "sites": [["Rb", "4g", 0, 0.1661, 0], ["Cr", "4h", 0, 0.3322, 0.5], ["Ge", "2c", 0, 0, 0.5], ["Se", "4i", 0.2814, 0, 0.33], ["Se", "8j", 0.2274, 0.1683, 0.6707]]}}, "values": {"formation_energy_eV_per_atom": -0.899, "energy_above_hull_meV_per_atom": 58, "cohesive_energy_eV_per_atom": 3.57, "band_gap_eV": 0.96, "gap_is_direct": false, "least_direct_gap_eV": 1.13, "density_g_per_cm3": 4.76, "volume_Å3_per_atom": 26.07, "magnetic_order": "antiferromagnetic", "kind_of_order_is_decided_in_this_method": true, "net_moment_μB_per_formula_unit": 0.0, "dimensions_of_bonding": 3, "is_polar": false, "nearest_neighbours_Å": {"Cr–Se": 2.54, "Ge–Se": 2.56, "Rb–Se": 3.37}, "neighbours": {"Rb": "6 Se (2 at 3.37, 2 at 3.39 and 2 at 3.40 Å)", "Cr": "6 Se (2 at 2.54, 2 at 2.55 and 2 at 2.56 Å) [CrSe₆ octahedron, angles 85 to 94°]", "Ge": "6 Se (4 at 2.56 and 2 at 2.57 Å) [GeSe₆ octahedron, angles 86 to 94°]", "Se1": "2 Cr at 2.55 Å, 1 Ge at 2.57 Å and 2 Rb at 3.39 Å", "Se2": "2 Cr at 2.54 and 2.56 Å, 1 Ge at 2.56 Å and 2 Rb at 3.37 and 3.40 Å"}, "shortest_distances_of_other_pairs_Å": {"Cr–Cr": 3.69, "Rb–Rb": 3.71, "Cr–Ge": 3.71}, "lowest_mixture_of_other_formulas": [{"formula": "RbCr5Se8", "space_group": "C2/m", "share_of_atoms": 0.509, "formation_energy_eV_per_atom": -0.96, "structure_is_from": "the Materials Project"}, {"formula": "Rb2GeSe3", "space_group": "C2/m", "share_of_atoms": 0.327, "formation_energy_eV_per_atom": -1.026, "structure_is_from": "the Materials Project"}, {"formula": "Rb2Ge2Se5", "space_group": "C2/c", "share_of_atoms": 0.164, "formation_energy_eV_per_atom": -0.811, "structure_is_from": "the Materials Project"}], "energy_above_that_mixture_meV_per_atom": 58}, "notes_on_the_results": {"notes": ["Through its 6 Se, Cr shares edges with 3 Cr and 3 Ge. Through its 6 Se, Ge shares edges with 6 Cr. That count leaves out Rb.", "The formation energy is relative to bcc Rb, antiferromagnetic bcc Cr, diamond Ge and trigonal Se.", "In its magnetic order, a distortion strains the crystal by up to 0.3% and shifts atoms by up to 0.01 Å, which is averaged out in the structure that is given."], "on_the_method": {"known_error": "On compounds with a large volume per atom in our tests, it missed measured formation enthalpies by 0.06 eV per atom and volumes by 1.7% on average. Its competing phases and elements may have used any of our builds. Put on one zero, their energies agreed within 0.13 meV per atom in nine of ten, but about one magnetic run in fifty ended in another state."}}, "run_times": {"relaxation_and_ground_state": ["The learned potential PET-OMat, first guess at the structure, which DFT may not use (11 atoms): 8 s on 4 vCPUs (AMD EPYC).", "r²SCAN+rVV10 single point, 5 runs (11 atoms): from 12 s (45 k-points, light settings) to 22 s (45 k-points, spin-polarised, light settings) on 4 vCPUs (Intel Xeon), summing to 90 s.", "r²SCAN+rVV10 single point, 13 runs (spin-polarised): from 8 s (11 atoms, 60 k-points, light settings) to 1.7 min (22 atoms, 72 k-points) on 16 vCPUs (Intel Xeon), summing to 4.6 min.", "r²SCAN+rVV10 relaxation, 3 runs (spin-polarised): from 21 s (22 atoms, 18 k-points, 5 steps) to 40 s (22 atoms, 36 k-points, 4 steps) on 16 vCPUs (Intel Xeon), summing to 85 s.", "r²SCAN+rVV10 single point with band energies, 3 runs (22 atoms, 72 k-points, spin-polarised): from 2.1 min (bands at 58 k-points) to 4.1 min (bands at 153 k-points) on 16 vCPUs (Intel Xeon), summing to 8.4 min.", "Together these used 4.0 vCPU-hours."]}}